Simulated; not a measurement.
{"formula": "ZnO", "space_group": "P3m1", "property": "effective masses", "method": {"name": "r²SCAN without spin–orbit coupling or phonons, as the bare bands' conductivity masses, averaged over each edge's carriers at 300 K", "program": "The DFT code and BoltzTraP2 26.3.1"}, "notes": ["A carrier's mass is the harmonic mean over directions.", "The distance to the next band is the least at one k-point, among the states within 0.1 eV of the edge.", "The remaining notes are on the crystal's structure and ground state.", "The gap of an oxide of Zn, Cd, In or tetravalent Sn in r²SCAN is often half the real one."], "caution": "Some of these results are doubtful; see the notes after them.", "values": {"electron_mass_mₑ": 0.2, "electron_density_of_states_mass_mₑ": 0.19, "effective_density_of_conduction_states_at_300_K_per_cm3": 2.1e+18, "conduction_bottom_at": "Γ", "distance_to_the_next_conduction_band_eV": 1.58, "hole_mass_mₑ": 2.0, "hole_masses_by_direction_mₑ": {"in the ab plane": 1.7, "along c": 3.1}, "hole_density_of_states_mass_mₑ": 3.2, "effective_density_of_valence_states_at_300_K_per_cm3": 1.5e+20, "valence_top_at": "Γ", "distance_to_the_next_valence_band_eV": 0.0}, "measured": ["Measured on ZnO (P63mc): electron mass 0.28 m_e (density-of-states).", "Measured on ZnO (hexagonal, P63mc): electron mass 0.27 m_e (300 K).", "Measured on ZnO (wurtzite, P63mc): hole mass 0.59 m_e (single value).", "Measured on ZnO (wurtzite, P63mc): hole mass 0.59 m_e (in the basal plane, B valence band).", "Measured on ZnO (phase not stated): hole mass 0.59 m_e (along c, 1.6 K, magnetoreflection).", "Measured on ZnO (P63mc): hole mass 0.59 m_e (overall value).", "Measured on ZnO (P63mc): hole mass 0.59 m_e (in the basal plane, polaron mass).", "Measured on ZnO (wurtzite, P63mc): hole mass 0.59 m_e (along c, B valence band).", "Measured on ZnO (wurtzite, P63mc): hole mass 0.59 m_e.", "Measured on ZnO (wurtzite, P63mc): hole mass 0.59 m_e (in the basal plane, A valence band).", "Measured on ZnO (wurtzite, P63mc): hole mass 0.59 m_e (along c, A valence band)."], "structure": {"cell": {"a": 3.225, "c": 13.102}, "sites": [["Zn", "1a", 0, 0, 0], ["Zn", "1a", 0, 0, 0.3995], ["Zn", "1b", "1/3", "2/3", 0.1998], ["Zn", "1b", "1/3", "2/3", 0.5996], ["Zn", "1c", "2/3", "1/3", 0.7998], ["O", "1a", 0, 0, 0.2491], ["O", "1a", 0, 0, 0.8492], ["O", "1b", "1/3", "2/3", 0.0494], ["O", "1b", "1/3", "2/3", 0.4488], ["O", "1c", "2/3", "1/3", 0.649]], "relaxed_in": "r²SCAN", "starting_structure": "a calculated one from the Open Quantum Materials Database"}, "ground_state": {"method": "r²SCAN", "program": "dft", "energy_above_hull_meV_per_atom": 6, "magnetic_order": "none"}, "notes_on_the_results": {"notes": ["Two bands meet at the valence top.", "The gap of these bands, 1.16 eV, is well under HSE06's with spin–orbit coupling, 2.43, so a light band's mass is probably too light.", "The remaining notes are on the crystal's structure and ground state.", "The crystal lies 6 meV per atom above another structure of this formula, a measured one (COD 2300450) in space group P6_3mc."], "on_the_method": {"known_error": "These bands' gap is far from HSE06's, which our tests don't cover, and a light band's mass can then be off by a factor of two or more."}}, "run_times": {"this_property": ["r²SCAN single point with band energies, 4 runs (10 atoms, 98 k-points): from 10 s (bands at 46 k-points) to 15 s (bands at 95 k-points) on 4 vCPUs (AMD EPYC), summing to 51 s.", "r²SCAN single point with band energies, 2 runs (10 atoms, 98 k-points, bands at 320 k-points): 9 to 10 s each on 16 vCPUs (AMD EPYC).", "BoltzTraP2, band interpolation and Boltzmann transport (10 atoms, 8 bands, 234 irreducible k-points): 60 s on 4 vCPUs (AMD EPYC).", "Together these used 12 vCPU-minutes."]}}